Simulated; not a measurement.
{"formula": "Ca2Pd4Zn3", "space_group": "Cmce", "property": "Bader charges", "method": {"name": "r²SCAN, with Bader's analysis of the density", "program": "our DFT code", "known_error": "In our tests on over 100 crystals, our DFT code's and VASP's mean charges of an element differed by 0.01 e in the median, and by about 0.3 e at most, in perchlorates, where our DFT code's match a calculation with all the electrons."}, "notes": ["Sites are numbered by element in the order of the structure's list, and are given only where an element's atoms differ by 0.05 e or more.", "A Bader charge is not an oxidation state: in a salt it's usually smaller, and in an alloy it also counts how the atoms share the space.", "Our own script averages the atoms' charges, and gives any maximum of the density on a bond between two like atoms of a non-metal or metalloid to those atoms.", "Electrons between the atoms, as in an electride, count as an atom's unless the density has a maximum there."], "values": {"mean_charges_e": {"Ca": 1.38, "Pd": -0.8, "Zn": 0.15}, "charges_of_unlike_sites_e": {"Pd1": -0.78, "Pd2": -0.83}, "mean_basin_volumes_Å3": {"Ca": 13.3, "Pd": 22.0, "Zn": 14.8}}, "structure": {"cell": {"a": 5.62, "b": 15.168, "c": 7.463}, "sites": [["Ca", "8f", 0, 0.1075, 0.4131], ["Pd", "8e", 0.25, 0.4367, 0.25], ["Pd", "8f", 0, 0.1766, 0.0189], ["Zn", "4a", 0, 0, 0], ["Zn", "8e", 0.25, 0.2693, 0.25]], "relaxed_in": "r²SCAN", "starting_structure": "a calculated one from the Open Quantum Materials Database"}, "ground_state": {"method": "r²SCAN", "program": "our DFT code", "energy_above_hull_meV_per_atom": 5, "magnetic_order": "none"}, "run_times": {"this_property": ["Our DFT code, r²SCAN single point with Bader charges (18 atoms, 320 k-points): 29 s on 16 vCPUs (AMD EPYC)."]}}